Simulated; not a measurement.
{"material": "amorphous B₅₀Mg₄₀Si₁₀ oxide", "nominal_atomic_percent": {"B": 21.28, "Mg": 17.02, "O": 57.45, "Si": 4.26}, "how_its_cells_were_made": "The learned potential PET-MAD-S 1.6 cooled 6 melts of about 99 atoms (starting temperature 2900 to 3100 K) at 79 to 86 K/ps, with its pressure corrected to DFT's, to 45% of their starting temperature, and then to 300 K in a few ps. VASP, in r²SCAN+rVV10 without spin, then relaxed each glass's atoms and volume at 0 K. Springs kept the hot anions from pairing. So fast a quench leaves more disorder than a real glass has, and the composition may really crystallise or unmix.", "caution": "Some of these results are doubtful; see the notes after them.", "cell": "Number 5 of 6. One cell's values scatter about the glass's.", "atoms_in_the_cell": {"B": 22, "Mg": 17, "O": 58, "Si": 4}, "structure": {"method": "A learned potential's quench, last relaxed in r²SCAN+rVV10 by our DFT code.", "cubic_cell_side_angstrom": 10.451, "positions_angstrom": {"B": [[2.31, 6.71, 8.58], [1.93, 5.12, 4.05], [3.17, 9.51, 2.32], [6.15, 2.62, 9.41], [4.02, 7.46, 6.58], [6.69, 7.46, 4.81], [6.54, 3.33, 5.23], [3.41, 1.41, 1.58], [7.46, 10.42, 2.66], [7.79, 4.79, 6.81], [4.82, 9.99, 9.5], [6.84, 0.48, 8.13], [0.04, 8.8, 2.0], [2.97, 3.29, 7.29], [5.73, 6.03, 1.53], [0.22, 10.38, 8.39], [7.62, 1.89, 0.92], [1.79, 6.89, 5.96], [0.19, 0.91, 1.73], [0.81, 9.25, 5.59], [9.6, 1.1, 9.99], [9.47, 3.62, 5.58]], "Mg": [[3.86, 7.05, 3.37], [6.07, 8.11, 7.66], [5.88, 2.86, 2.38], [9.9, 6.48, 4.39], [3.45, 7.44, 0.34], [0.28, 1.15, 4.33], [9.84, 3.84, 2.72], [8.34, 9.21, 5.39], [3.2, 10.27, 7.36], [8.55, 1.86, 6.99], [6.65, 8.66, 0.3], [2.27, 1.43, 9.68], [2.74, 3.16, 2.9], [6.18, 0.48, 5.37], [4.59, 5.05, 8.19], [4.87, 5.16, 5.19], [8.22, 7.46, 2.42]], "O": [[7.85, 5.98, 7.46], [5.73, 3.59, 4.2], [2.05, 9.9, 5.62], [4.1, 8.56, 7.37], [1.7, 7.68, 9.43], [7.86, 5.08, 9.92], [3.06, 0.07, 1.39], [8.9, 5.53, 1.98], [6.34, 2.27, 0.29], [6.68, 4.49, 6.09], [9.75, 6.7, 9.25], [9.33, 4.5, 4.58], [7.41, 10.26, 4.01], [7.25, 7.64, 9.18], [4.73, 8.93, 10.33], [4.92, 6.46, 6.86], [9.96, 2.37, 5.59], [9.79, 1.06, 8.6], [6.29, 4.72, 1.61], [1.27, 5.86, 5.02], [3.69, 9.79, 3.58], [3.96, 0.48, 9.11], [7.68, 9.38, 1.81], [4.41, 6.23, 1.59], [10.4, 1.94, 2.52], [7.52, 0.07, 7.02], [8.86, 3.93, 6.86], [7.25, 1.29, 2.19], [3.36, 6.14, 9.21], [2.83, 8.24, 2.07], [5.44, 3.63, 9.01], [3.3, 5.08, 3.93], [6.66, 7.0, 1.32], [2.25, 2.67, 8.11], [6.55, 8.41, 5.81], [2.66, 2.34, 0.93], [4.26, 0.66, 5.79], [0.71, 7.91, 5.81], [0.29, 1.01, 0.31], [5.67, 6.8, 4.21], [1.22, 4.4, 3.14], [7.12, 2.19, 5.57], [8.32, 3.18, 1.29], [8.39, 1.08, 0.05], [6.87, 1.82, 8.43], [10.04, 9.16, 8.55], [0.34, 10.13, 2.37], [3.75, 4.01, 6.61], [1.51, 0.09, 8.29], [8.05, 7.33, 4.42], [6.14, 9.99, 8.87], [1.86, 6.41, 7.34], [10.16, 7.89, 2.91], [4.28, 1.86, 2.52], [10.35, 8.55, 0.64], [10.15, 9.98, 5.38], [3.12, 7.32, 5.51], [2.21, 1.6, 4.17]], "Si": [[0.12, 8.03, 9.59], [8.18, 6.37, 9.01], [7.86, 4.74, 1.06], [3.11, 0.38, 4.7]]}}, "density": {"method": "The volume that VASP's r²SCAN+rVV10 gave after the learned potential's quench.", "known_error": "It was 4% from the measured density (root mean square) in 45 oxide glasses and dense films.", "g_per_cm3": 2.46}, "thermal_conductivity": {"method": "Calculated by the harmonic theory of Allen and Feldman, in r²SCAN+rVV10 without spin, by our plane-wave PAW DFT code. That relaxed the cell's atoms again at its volume, to 0.003 eV/Å, and found its force constants by perturbation theory, at 500 eV and Γ. They were interpolated to 4×4×4 wavevectors, with the long-ranged forces of the Born charges. A mode's diffusivity sums its couplings to the others by the heat flux, and we gave that sum's delta function a Gaussian's standard deviation of 1.5 meV, which is four spacings of the lower half of the modes. The modes have Bose–Einstein statistics, and the structure is frozen at every temperature. Anharmonicity, the long free paths of sound waves, any electrons' heat and a film's interfaces are left out.", "known_error": "It usually reads low, and it failed its check on films. For about 55 bulk oxide glasses at room temperature, it gave a median 0.8 of the measured value, and 0.65 to 1.1 for eight in ten. About a quarter of those were measured as diffusivities, which we multiplied by our own heat capacities. For 19 oxide and nitride films the median was 0.8 too, but that range was 0.5 to 1.6, and it predicted the changes between one laboratory's films no better than assuming none. In–Zn and In–Ga–Zn oxides read 0.45 to 0.75, and no oxide of Hf or Zr could be checked. Other temperatures are nearly unchecked, and the cold values can be much lower still, as Si₃N₄'s was at 100 K.", "at_300_k_w_per_m_k": 0.89, "along_x_y_and_z_at_300_k_w_per_m_k": [0.83, 0.941, 0.899], "by_temperature_w_per_m_k": {"100 K": 0.452, "150 K": 0.633, "200 K": 0.752, "250 K": 0.833, "300 K": 0.89, "400 K": 0.966, "500 K": 1.01, "600 K": 1.04}}, "dielectric_response": {"method": "Perturbation theory in r²SCAN+rVV10 by our DFT code, on a shifted 2×2×2 mesh, with the ions' part from the harmonic modes at Γ. One soft mode can dominate that part in a cell.", "known_error": "These weren't themselves checked against measurements. In 356 oxide cells both constants were a median 2% above those of a method in VASP, whose static constant erred by about 25% against measured oxides. That one was 1.6 to 1.8 times too high for five of nine films with much La or Zr, and only 0.4 to 0.6 of the four highest measured constants, those of Nb₂O₅, SrTa₂O₆, LaLuO₃ and a bismuth borate.", "electronic_dielectric_constant": 2.44, "static_dielectric_constant": 6.63, "mean_born_charges_e": {"B": 2.08, "Mg": 2.05, "O": -1.61, "Si": 3.16}}, "notes_on_the_results": {"caution": ["In this cell, as last relaxed in r²SCAN+rVV10 by our DFT code, boron has only two neighbours within 2 Å at 1 of 22 sites. The learned potential's fast quench often leaves such atoms, which a real glass needn't have. In r²SCAN+rVV10, cells with them typically have a harmonic mode at 1,800 to 2,100 cm⁻¹, which cells without them lack."]}, "run_times": ["r²SCAN+rVV10 relaxation, perturbation theory with a field and Allen–Feldman sums in our DFT code (101 atoms): 407 s on 16 vCPUs (AMD EPYC)."]}